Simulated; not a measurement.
{"formula": "HfSnGe2O7", "space_group": "C2", "property": "large polarons", "method": {"name": "r²SCAN, by Fröhlich's model and Feynman's solution of it, from the band masses, the Born charges and the vibrations at Γ", "program": "dft", "known_error": "In our tests on six simple semiconductors and halides, the electrons' coupling lay within 20% of the value that follows from measurements in five (listed by Devreese, arXiv:cond-mat/0004497) and was half of it in CuCl (whose measured phonon we took from memory), and holes, edges of d or f bands and compounds of Pb, Bi or Po weren't tested."}, "notes": ["The values leave out spin–orbit coupling.", "The remaining notes are on the crystal's structure and ground state.", "The gap in r²SCAN is typically 20 to 30% too narrow, by our tests."], "caution": "Some of these results are doubtful; see the notes after them.", "structure": {"cell": {"a": 7.192, "b": 8.66, "c": 4.863, "beta": 100.42}, "sites": [["Hf", "2a", 0, 0, 0], ["Sn", "2a", 0, 0.4011, 0], ["Ge", "4c", 0.2193, 0.6819, 0.4315], ["O", "2b", 0, 0.6144, 0.5], ["O", "4c", 0.1253, 0.1972, 0.2472], ["O", "4c", 0.1869, 0.8484, 0.2246], ["O", "4c", 0.1981, 0.0314, 0.7528]], "relaxed_in": "r²SCAN", "starting_structure": "a calculated one from the Open Quantum Materials Database"}, "values": {"electron_frohlich_coupling": null, "electron_polaron_binding_meV": null, "electron_polaron_mass_m_e": null, "hole_frohlich_coupling": null, "hole_polaron_binding_meV": null, "hole_polaron_mass_m_e": null, "mean_longitudinal_polar_phonon_meV": null}, "ground_state": {"method": "r²SCAN", "program": "dft", "energy_above_hull_meV_per_atom": 90, "magnetic_order": "none"}, "notes_on_the_results": {"notes": ["A vibration at Γ is imaginary, at 32i cm⁻¹, so the crystal would distort. That vibration's kinetic energy is 54% Sn, 35% O and 10% Ge. The model can't be solved with that vibration. ε∞, which doesn't depend on the vibrations, is 4.14."]}, "run_times": {"this_property": ["r²SCAN DFPT Γ-point phonons, permittivity and Born charges with their ground state (11 atoms, 75 k-points, further k-points of its own for the field's response): 24 s on 16 vCPUs (AMD EPYC).", "r²SCAN DFPT Γ-point phonons with their ground state (11 atoms, 288 k-points): 54 s on 16 vCPUs (AMD EPYC).", "r²SCAN single point with band energies, 3 runs (11 atoms, 75 k-points): from 8 s (bands at 1 k-point) to 29 s (bands at 105 k-points) on 4 vCPUs, summing to 48 s.", "r²SCAN single point with band energies (11 atoms, 75 k-points, bands at 393 k-points): 20 s on 16 vCPUs (AMD EPYC).", "Together these used 29 vCPU-minutes."]}}